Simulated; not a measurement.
{"formula": "AlNbO4", "space_group": "C2/m", "property": "shifts of the vibrations at Γ with pressure", "method": {"name": "harmonic modes at Γ, from force constants by perturbation theory in r²SCAN, in cells with 2% less and more volume, with the shape and atoms relaxed", "program": "The DFT code, with our own scripts for the modes and their slopes", "known_error": "In our tests on 14 insulators without moments, half of 62 measured slopes, all under 10 cm⁻¹ per GPa, were met within 0.4, and nine in ten within 1.1."}, "notes": ["A Grüneisen parameter is −d ln ν/d ln V, and a slope is that times the frequency over the bulk modulus, both at zero pressure and 0 K.", "In our tests, two codes' Grüneisen parameters differed by up to 0.15 for lines above 170 cm⁻¹, and mostly by up to 0.4 for those from 90 to 150, and none under 90 was compared. For a line near 90 cm⁻¹ that pressure softens fast, they were −5.9 and −4.4.", "Polar modes are taken at their transverse frequencies.", "The cell's angles change too, so the axes' changes needn't add up to the volume's.", "The remaining notes are on the crystal's structure and ground state.", "In a wide-gap oxide of Ti, V, Nb, Ta, Mo or W, the gap in r²SCAN is typically 0 to 15% below the measured edge of absorption, by our tests."], "values": {"highest_mode_slope_cm-1_per_GPa": 5.4, "highest_mode_gruneisen_parameter": 1.12, "least_gruneisen_parameter_of_modes_from_50_cm-1": -0.95, "modes": [{"frequency_cm-1": 125, "symmetry": "Bg", "allowed_in": "Raman", "gruneisen_parameter": 0.6, "slope_cm-1_per_GPa": 0.4, "kinetic_energy_and_motion": "Nb 88%"}, {"frequency_cm-1": 267, "symmetry": "Bu", "allowed_in": "infrared", "gruneisen_parameter": -0.95, "slope_cm-1_per_GPa": -1.3, "kinetic_energy_and_motion": "O 81%, Nb 16%"}, {"frequency_cm-1": 433, "symmetry": "Ag", "allowed_in": "Raman", "gruneisen_parameter": 1.85, "slope_cm-1_per_GPa": 4.2, "kinetic_energy_and_motion": "O 65%, Al 34%; stretches Al–O"}, {"frequency_cm-1": 462, "symmetry": "Ag", "allowed_in": "Raman", "gruneisen_parameter": 1.53, "slope_cm-1_per_GPa": 3.7, "kinetic_energy_and_motion": "O 67%, Al 27%; stretches Al–O"}, {"frequency_cm-1": 474, "symmetry": "Ag", "allowed_in": "Raman", "gruneisen_parameter": 1.55, "slope_cm-1_per_GPa": 3.8, "kinetic_energy_and_motion": "O 54%, Al 32%"}, {"frequency_cm-1": 505, "symmetry": "Ag", "allowed_in": "Raman", "gruneisen_parameter": 0.89, "slope_cm-1_per_GPa": 2.3, "kinetic_energy_and_motion": "O 80%"}, {"frequency_cm-1": 567, "symmetry": "Ag", "allowed_in": "Raman", "gruneisen_parameter": 0.99, "slope_cm-1_per_GPa": 2.9, "kinetic_energy_and_motion": "O 63%, Al 29%"}, {"frequency_cm-1": 797, "symmetry": "Ag", "allowed_in": "Raman", "gruneisen_parameter": 1.48, "slope_cm-1_per_GPa": 6.1, "kinetic_energy_and_motion": "O 91%; stretches Nb–O and Al–O"}, {"frequency_cm-1": 927, "symmetry": "Ag", "allowed_in": "Raman", "gruneisen_parameter": 1.18, "slope_cm-1_per_GPa": 5.7, "kinetic_energy_and_motion": "O 93%; stretches Nb–O and Al–O"}, {"frequency_cm-1": 934, "symmetry": "Bu", "allowed_in": "infrared", "gruneisen_parameter": 1.12, "slope_cm-1_per_GPa": 5.4, "kinetic_energy_and_motion": "O 94%; stretches Nb–O and Al–O"}], "other_modes_as_cm-1_and_gruneisen_parameter": [[171, -0.06], [184, -0.91], [222, 0.76], [224, 1.36], [239, -0.5], [274, -0.49], [279, -0.57], [306, 0.27], [322, -0.22], [339, 1.76], [346, 0.28], [348, 1.13], [371, 0.91], [399, 0.96], [414, 1.05], [470, 2.12], [500, 3.2], [503, 1.76], [549, 1.03], [558, 2.58], [673, 1.84], [721, 1.55], [819, 1.3]], "bulk_modulus_GPa": 193, "percent_change_of_axes_for_1_percent_of_volume": {"a": 0.35, "b": 0.31, "c": 0.32}}, "structure": {"cell": {"a": 12.135, "b": 3.766, "c": 6.482, "beta": 107.76}, "sites": [["Al", "4i", 0.2021, 0, 0.3235], ["Nb", "4i", 0.1047, 0, 0.7369], ["O", "4i", 0.0572, 0, 0.3624], ["O", "4i", 0.1409, 0, 0.0265], ["O", "4i", 0.2631, 0, 0.6417], ["O", "4i", 0.3576, 0, 0.2965]], "relaxed_in": "r²SCAN", "starting_structure": "a calculated one from the Materials Project"}, "ground_state": {"method": "r²SCAN", "program": "dft", "energy_above_hull_meV_per_atom": 0, "magnetic_order": "none"}, "notes_on_the_results": {"notes": ["A separate calculation of its harmonic spectrum, by frozen waves, found no imaginary mode at its own wavevectors."]}, "run_times": {"this_property": ["r²SCAN relaxation in a fixed cell, 7 runs (12 atoms, 288 k-points): from 8 s (1 step) to 48 s (7 steps) on 16 vCPUs, summing to 2.8 min.", "r²SCAN DFPT Γ-point phonons with their ground state, 3 runs (12 atoms, 72 k-points): 92 s to 2.6 min each on 16 vCPUs, summing to 6.1 min.", "Together these used 2.4 vCPU-hours."]}}